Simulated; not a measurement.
{"formula": "Cd4ZnSe5", "space_group": "R3m", "property": "point defect", "of": {"defect": "Li on Zn's site"}, "method": {"name": "HSE06 supercell at one k-point, with the atoms held where r²SCAN+rVV10 left them after a search in PBEsol, and corrected for its size", "program": "VASP 6.6.1, with our DFT code for the band gap and the permittivities, and pydefect 0.10.1 for the correction", "known_error": "Only two deep acceptors' levels were checked, which were 0.06 and 0.13 eV deeper than measured; it binds localised holes less deeply than our study in r²SCAN, by up to 2 eV in the widest gaps."}, "notes": ["Charges from +1 to −1 were calculated, in a supercell of 70 atoms whose images lie 11.2 Å apart. There, at one mean-value k-point, away from Γ, VASP relaxed ten defect structures with PBEsol, and then, with r²SCAN+rVV10, the best at each charge that the defect held. A relaxation stops, often at its first step in the second functional, once it is predicted to gain under 4 meV more in the first or 8 meV in the second, and that gain is counted. One that runs out of steps may have up to 50 meV left. The size correction (after Kumagai and Oba) uses a static permittivity of 9.7 to 10.1 by axis.", "This Li has no valence electron left to give once the defect's charge is −1, so at +1 the further holes are on the host's atoms. Only the nearest neighbours are listed, so longer bonds may be left out."], "caution": "Some of these results are doubtful; see the notes after them.", "structure": {"cell": {"a": 4.24, "c": 52.336}, "sites": [["Cd", "3a", 0, 0, 0], ["Cd", "3a", 0, 0, 0.1965], ["Cd", "3a", 0, 0, 0.4018], ["Cd", "3a", 0, 0, 0.5983], ["Zn", "3a", 0, 0, 0.7986], ["Se", "3a", 0, 0, 0.0503], ["Se", "3a", 0, 0, 0.2468], ["Se", "3a", 0, 0, 0.4523], ["Se", "3a", 0, 0, 0.6485], ["Se", "3a", 0, 0, 0.8452]], "relaxed_in": "r²SCAN+rVV10", "starting_structure": "a calculated one from the Alexandria database"}, "values": {"host_band_gap_eV": 1.57, "stable_charges": [1, -1], "further_charges_may_be_stable": true, "transition_levels": [{"charges": "+1/-1", "above_valence_band_eV": 0.11, "below_conduction_band_eV": 1.46}]}, "ground_state": {"method": "r²SCAN+rVV10", "program": "our DFT code", "energy_above_hull_meV_per_atom": 18, "magnetic_order": "none"}, "notes_on_the_results": {"notes": ["VASP then ran HSE06 on three of the defect's structures and on the perfect cell, with the atoms held. Those are the states that were stable in r²SCAN or might become so, and the hybrid hasn't tested any other charge. The valence-band top is the perfect cell's highest level, moved by r²SCAN's step from its k-point to the true top, and the gap of 1.6 eV is HSE06's by our DFT code.", "As the Fermi level rises through the gap, the defect's charge goes from +1 to −1. (+1/−1) lies 0.11 eV above the valence-band top and 1.46 eV below the conduction-band bottom. It takes more than one electron at once, but there the charge 0 lies 0.01 eV higher by a hydrogen-like estimate, so near that a negative U isn't shown.", "Counting from the valence-band top, the study from r²SCAN+rVV10's energies, in the same gap, has (0/−1) at 0.11 eV. That study's energy at a charge of 0 isn't plain r²SCAN's, whose self-interaction tends to spread a carrier. The trapped hole's energy is taken from its orbital, as calculated in the same structure without that carrier.", "At a charge of −1, it has 4 Se at 2.50 to 2.64 Å, where Zn had 4 Se at 2.44 to 2.54 Å. At a charge of +1, it has 4 Se at 2.51 to 2.74 Å, where Zn had 4 Se at 2.44 to 2.54 Å, and lies 0.6 Å off the site, and one Se atom has moved 1.1 Å off its site, and two Se have formed a bond of 2.44 Å.", "No starting structure put a second hole into the first one's distortion, so a state with two may lie lower than any here, which would deepen its level or add one.", "A charge of 0 came out stable in r²SCAN, and here its energy is only an estimate, so the level that skips it may be false.", "The level (+1/−1) lies so near the valence-band top that the charge +1 may not be stable.", "The remaining notes are on the crystal's structure and ground state.", "At its size, the gap in r²SCAN+rVV10 is typically 20 to 40% too narrow, by our tests, and can be under half the real one."]}, "run_times": {"this_property": ["Our DFT code, r²SCAN single point, 2 runs (10 atoms): 15 s (49 k-points) and 31 s (169 k-points) on 4 vCPUs (AMD EPYC).", "Our DFT code, r²SCAN single point with band energies, 2 runs (10 atoms, 49 k-points): 15 s (bands at 3 k-points) and 25 s (bands at 28 k-points) on 4 vCPUs (AMD EPYC).", "Our DFT code, HSE06 single point (10 atoms, 64 k-points): 83 s on 16 vCPUs (Intel Xeon).", "Our DFT code, r²SCAN single point with band energies (10 atoms, 100 k-points, bands at 4 k-points): 15 s on 4 vCPUs (Intel Xeon 6975P-C).", "Our DFT code, r²SCAN DFPT Γ-point phonons, permittivity and Born charges with their ground state (10 atoms, 100 k-points, 200-point k-mesh for the density and further k-points of its own for the field's response): 6.9 min on 4 vCPUs (Intel Xeon Platinum 8488C).", "pydefect, finite-size charge corrections, 18 runs: 2 to 3 s each on 4 vCPUs, summing to 39 s.", "Its runs, timed or not, include those on the perfect crystal, and the semilocal search for the defect's structures."]}}